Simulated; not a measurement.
{"reaction": "[TeO(H₃SiO₄)(OH)₄]⁻ + H₄SiO₄ ⇌ [TeO(H₃SiO₄)₂(OH)₃]⁻ + H₂O", "what": "Exchange of hydroxide, oxide or water for H₄SiO₄, to give Te(VI) with 2 × silicate, at a net charge of −1", "ligand": {"name": "silicate", "as_a_neutral_molecule": "H₄SiO₄", "SMILES_without_its_movable_protons,_and_with_its_donors_numbered": "[O-:1][Si]([O-:2])([O-:3])[O-:4]"}, "about": "An equilibrium in water at 25 °C and infinite dilution, of the sort that decides what wet etches, cleans and polishes dissolve and keep in solution. A complex here has one central atom, and is given in its lowest form found, with whatever number of bound waters that has. Ions and ligands are crossed to fill series, so many of these species would really precipitate, polymerise or react further, or form too slowly to be seen, and none of that is considered.", "series": ["Exchange of hydroxide, oxide or water for H₄SiO₄, to give M(VI) with 2 × silicate, at a net charge of −1", "Exchange of hydroxide, oxide or water for L, with a charge of 0, to give Te(VI) with 2 × L, at a net charge of −1", "Exchange of hydroxide, oxide or water for H₄SiO₄, to give Te(VI) with n × silicate, at a net charge of −1", "Exchange of hydroxide, oxide or water for H₄SiO₄, to give Te(VI) with 2 × silicate, at a net charge of q"], "method": {"solvent": "There are two models of the water, both inside a continuum. The fuller one gives each solute 12 explicit outer waters, beyond any that are bound to its centre. The other has no outer waters. The continuum has no hydrogen bonds, and hydrates small or highly charged ions too weakly, so without outer waters a reaction that neutralises charge is often too favourable by many powers of ten.", "structures": "The learned potential OrbMol-v2, with a cheap continuum and corrections from DFT, searched the number of bound waters, the donors, the protons' places, the shape and the conformation. The lowest forms were then relaxed in B3LYP-D4 by PySCF, in C-PCM water with SMD's radii, with def2-SVP on H to F, def2-TZVP on heavier atoms (less the main groups' f functions), and diffuse functions on N, chalcogens and halogens. They were ranked by their free energy in ωB97M-V, the main method, less 8 kJ/mol for each bound water, which is our estimate of its gain from outer waters. The lowest was given outer waters, as were any close second and any likely form with one or two more bound waters, which may last only among outer ones. The lowest of those was then taken, by that method and the potential's vibrations, or by DFT's own where those were in doubt. It's used in every method. The model with no outer waters uses the form from which that cluster was begun, which needn't be its own lowest. Except under its clusters, a species is described below as it is with no outer waters.", "outer_waters": "The learned potential searched about 250 arrangements of the outer waters on that form, and B3LYP-D4 relaxed the whole of the likeliest cluster in which the solute keeps its protons and ligands. Its vibrations are from one-sided differences of DFT's forces, less the potential's estimate of their anharmonic error. A solute X has the chemical potential of X(H₂O)₁₂, less that of (H₂O)₁₂ at a twelfth of the liquid's concentration. One minimum so stands for the liquid's many arrangements. Bound waters may come off as it relaxes, which leaves more than 12 outer ones, and those further ones are subtracted at water's own chemical potential. The solute's conformation isn't searched again among the waters, so it may keep an inner hydrogen bond that they would really open. A free ligand, or an ion with only water's ligands, usually has the mean of two or three independent searches. Any CCSD(T) value with outer waters is ωB97M-V's, plus what CCSD(T) changes in the reaction without them, in which each proton is for this counted as H₃O⁺ less H₂O. There is none if a species has another form among the waters.", "free_energies": "All methods share the terms for nuclear motion: a rigid rotor with B3LYP-D4's unscaled harmonic vibrations, from differences of its forces, with Grimme's free-rotor entropy for modes under about 100 cm⁻¹. Small imaginary wavenumbers, which waters' nearly free turns often give, count as real. The terms include the spin's multiplicity and the symmetry number, which for a complex and its clusters is that of its donors on the nearest ideal polyhedron, halved if it's chiral and its ligand isn't. A linear complex has the whole molecule's, if that is larger. Other forms, conformers and orbital degeneracy aren't counted. Solutes are at 1 mol/L, and water is the pure liquid.", "energies": "Final energies are single points by PySCF, in the def2-TZVPD basis with density fitting, in SMD's continuum of water at 25 °C, with SMD18's radii for Br and I and at least 2 Å for each metal. Elements past Kr have def2's scalar-relativistic core potentials, and there is no other relativity, no spin–orbit coupling and no counterpoise correction. The second continuum is C-PCM, with 1.2 times the van der Waals radii (1.32 Å for H, and at least 2.4 Å for metals) and no surface tensions. The values in a vacuum are on the same structures. There most ions with two or more negative charges don't bind their last electrons, which only the basis holds in.", "water": "With outer waters, a water molecule's chemical potential is the step from (H₂O)₁₂ to (H₂O)₁₃, by the means of about 16 searches of each. Without them, it's that of one molecule in the continuum, at 55.34 mol/L.", "properties": "Charges, spins and Wiberg's bond orders are of ωB97M-V's orbitals in SMD, in intrinsic atomic orbitals that are built on the free atoms' Hartree–Fock orbitals. The frontier levels are that calculation's too, where the lowest empty one is often a diffuse state, and the dipole is about the centre of mass.", "tests": "Of 464 species that were searched again with twice the starts, 13 came out over 14 kJ/mol lower with outer waters, which is 2.5 powers of ten in a constant, and 13 as much higher. The largest fall was 25 kJ/mol. Of 925 searches of outer waters on ions that had several, 1 ended over 25 kJ/mol above their middle one, or the lower of two. Such a stray is left out, but wouldn't be noticed in a complex with a ligand, which nearly always has only one. In 189 reactions with no outer waters, ωB97M-V/def2-QZVPPD was 2.9 kJ/mol from the main method on average (4.2% of their free energies' mean size). In 189 reactions with no outer waters, ωB97M-V by Psi4 was 0.9 kJ/mol from the main method on average (1.3% of their free energies' mean size).", "runs": "The runs below include those on rival forms, whose warnings needn't apply to the forms that are used."}, "results": [{"model": "with 12 outer waters", "equation": "[TeO(H₃SiO₄)(OH)₄]⁻ + H₄SiO₄ ⇌ [TeO(H₃SiO₄)₂(OH)₃]⁻ + H₂O", "known_error": "We found too few measured constants of this sort to check it. As a rough guide, this is the check of our binding constants. Against 553 binding constants that were measured, or follow from measured constants, ωB97M-V's values with 12 outer waters were 2.5 powers of ten off on average (50% of their mean size), with a mean error of +1.8.", "scatter": "Independent searches of one solute's outer waters scatter by about 6 kJ/mol, which here is a standard deviation of about 1.5 in the value.", "log₁₀ K of exchange": {"ωB97M-V": 1.8, "PBE0-D3(BJ)": 2.2, "r²SCAN-D4": 0.7}, "agreement": "The 3 methods agree in sign, and span 1.5, or 83% of ωB97M-V's value. They share the structures and the model of the water, whose errors aren't in that spread."}, {"model": "with no outer waters", "equation": "[TeO(H₃SiO₄)(OH)₄]⁻ + H₄SiO₄ ⇌ [TeO(H₃SiO₄)₂(OH)₃]⁻ + H₂O", "known_error": "We found too few measured constants of this sort to check it. As a rough guide, this is the check of our binding constants. Against 553 binding constants that were measured, or follow from measured constants, ωB97M-V's values with no outer waters were 9.3 powers of ten off on average (185% of their mean size), with a mean error of +9.3.", "log₁₀ K of exchange": {"ωB97M-V": 0.6, "PBE0-D3(BJ)": 1.0, "r²SCAN-D4": 0.8, "LC-ωPBE-D3(BJ)": 1.3}, "agreement": "The 4 methods agree in sign, and span 0.7. They share the structures and the model of the water, whose errors aren't in that spread.", "in_another_continuum": {"ωB97M-V in C-PCM": 1.5}}], "free_energy's_parts_kJ_per_mol": {"ωB97M-V energy in a vacuum": -70.1, "ωB97M-V SMD solvation": 31.4, "B3LYP-D4 nuclear motion, with spin and symmetry": 35.1, "total with no outer waters": -3.7, "ωB97M-V change to the model with outer waters": -6.6, "total with 12 outer waters": -10.2}, "species": [{"species": "[TeO(H₃SiO₄)(OH)₄]⁻", "spin": "singlet", "coordination_number": 6, "shape": "octahedral", "opposite_each_other": ["O and OH", "O of H₃SiO₄ and OH", "OH and OH"], "bonds_to_the_centre": [{"donor": "O of H₃SiO₄", "B3LYP-D4_lengths_Å": [2.013], "ωB97M-V_bond_orders": [0.49]}, {"donor": "O", "B3LYP-D4_lengths_Å": [1.861], "ωB97M-V_bond_orders": [0.88]}, {"donor": "OH", "B3LYP-D4_lengths_Å": [1.987, 1.996, 1.997, 1.999], "ωB97M-V_bond_orders": [0.58, 0.56, 0.56, 0.57]}], "ωB97M-V_charges_e": {"Te": 2.8, "H₃SiO₄": -0.69, "OH, on average": -0.51, "O": -1.09}, "the_ligands'_movable_protons_are_on": {"O": 3}, "most_positive_proton": {"on": "O", "ωB97M-V_charge_e": 0.423, "B3LYP-D4_bond_length_Å": 0.969}, "ωB97M-V_levels_eV": {"highest filled": -10.636, "lowest empty": -0.123}, "ωB97M-V_dipole_D": 12.21, "ωB97M-V_SMD_solvation_energy_kJ_per_mol": -327.2, "B3LYP-D4_zero_point_energy_kJ_per_mol": 271.1, "symmetry_number": 1, "searched": {"relaxations by the learned potential": 660, "constitutions ranked by DFT": 42, "forms that DFT began to relax": 12}, "its_clusters_with_outer_waters": [{"hydrogen_bonds_given_to_the_outer_waters": 6, "hydrogen_bonds_taken_from_them": 8, "ωB97M-V_charge_on_them_e": -0.01, "B3LYP-D4_bonds_to_the_centre_Å": {"O of H₃SiO₄": [2.002], "O": [1.888], "OH": [1.969, 1.991, 1.995, 1.995]}, "ωB97M-V_chemical_potential_less_that_with_no_outer_waters_kJ_per_mol": 14.0}]}, {"species": "H₄SiO₄", "spin": "singlet", "the_ligands'_movable_protons_are_on": {"O": 4}, "most_positive_proton": {"on": "O", "ωB97M-V_charge_e": 0.428, "B3LYP-D4_bond_length_Å": 0.969}, "ωB97M-V_most_negative_donor's_charge_e": -0.92, "ωB97M-V_levels_eV": {"highest filled": -11.719, "lowest empty": 0.585}, "ωB97M-V_dipole_D": 0.04, "ωB97M-V_SMD_solvation_energy_kJ_per_mol": -61.8, "B3LYP-D4_zero_point_energy_kJ_per_mol": 146.7, "symmetry_number": 2, "searched": {"relaxations by the learned potential": 176, "constitutions ranked by DFT": 1, "forms that DFT began to relax": 5}, "its_clusters_with_outer_waters": [{"hydrogen_bonds_given_to_the_outer_waters": 4, "hydrogen_bonds_taken_from_them": 5, "ωB97M-V_charge_on_them_e": 0.13, "ωB97M-V_chemical_potential_less_that_with_no_outer_waters_kJ_per_mol": 3.9}, {"hydrogen_bonds_given_to_the_outer_waters": 4, "hydrogen_bonds_taken_from_them": 5, "ωB97M-V_charge_on_them_e": 0.13, "ωB97M-V_chemical_potential_less_that_with_no_outer_waters_kJ_per_mol": 3.7}, {"hydrogen_bonds_given_to_the_outer_waters": 4, "hydrogen_bonds_taken_from_them": 5, "ωB97M-V_charge_on_them_e": 0.12, "ωB97M-V_chemical_potential_less_that_with_no_outer_waters_kJ_per_mol": 6.5}]}, {"species": "[TeO(H₃SiO₄)₂(OH)₃]⁻", "spin": "singlet", "coordination_number": 6, "shape": "octahedral", "opposite_each_other": ["O and OH", "O of H₃SiO₄ and OH", "O of H₃SiO₄ and OH"], "bonds_to_the_centre": [{"donor": "O of H₃SiO₄", "B3LYP-D4_lengths_Å": [1.984, 1.999], "ωB97M-V_bond_orders": [0.53, 0.5]}, {"donor": "O", "B3LYP-D4_lengths_Å": [1.878], "ωB97M-V_bond_orders": [0.83]}, {"donor": "OH", "B3LYP-D4_lengths_Å": [1.979, 1.981, 1.991], "ωB97M-V_bond_orders": [0.6, 0.59, 0.57]}], "ωB97M-V_charges_e": {"Te": 2.82, "H₃SiO₄, on average": -0.65, "OH, on average": -0.49, "O": -1.05}, "the_ligands'_movable_protons_are_on": {"O": 6}, "most_positive_proton": {"on": "O", "ωB97M-V_charge_e": 0.43, "B3LYP-D4_bond_length_Å": 0.97}, "ωB97M-V_levels_eV": {"highest filled": -10.619, "lowest empty": -0.209}, "ωB97M-V_dipole_D": 5.83, "ωB97M-V_SMD_solvation_energy_kJ_per_mol": -326.8, "B3LYP-D4_zero_point_energy_kJ_per_mol": 366.4, "symmetry_number": 1, "searched": {"relaxations by the learned potential": 308, "constitutions ranked by DFT": 20, "forms that DFT began to relax": 9}, "B3LYP-D4_harmonic_wavenumbers_cm⁻¹": "28 44 56 63 117 130 138 142 165 173 197 206 223 234 237 244 248 258 264 272 278 300 308 320 332 345 354 384 396 412 420 499 514 540 548 564 640 680 722 769 785 790 813 827 858 892 897 904 931 941 954 995 997 1032 1072 1150 1190 3164 3207 3454 3732 3737 3740 3796 3810 3817", "B3LYP-D4_atoms_Å": "Te 0.000 0.000 0.000; O -0.981 1.153 -1.282; Si -1.327 2.757 -1.242; O -0.200 3.668 -1.998; O -2.717 2.927 -2.086; O -1.484 3.208 0.323; O 1.663 1.032 -0.408; Si 2.425 2.237 0.382; O 4.032 1.985 0.536; O 2.150 3.570 -0.555; O 1.852 2.384 1.898; O 1.186 -1.256 0.991; O -1.608 -1.120 0.291; O -0.429 1.062 1.489; O 0.397 -1.019 -1.650; H 0.673 3.732 -1.545; H -2.899 3.770 -2.527; H -1.177 2.484 0.941; H 4.602 2.086 -0.241; H 2.534 4.420 -0.288; H 0.959 1.942 1.974; H 0.634 -1.829 1.553; H -1.681 -1.774 -0.427; H 0.966 -1.771 -1.402", "its_clusters_with_outer_waters": [{"hydrogen_bonds_given_to_the_outer_waters": 6, "hydrogen_bonds_taken_from_them": 8, "ωB97M-V_charge_on_them_e": 0.08, "B3LYP-D4_bonds_to_the_centre_Å": {"O of H₃SiO₄": [1.993, 2.0], "O": [1.888], "OH": [1.968, 1.973, 1.988]}, "ωB97M-V_chemical_potential_less_that_with_no_outer_waters_kJ_per_mol": 3.1}], "the_first_cluster's_B3LYP-D4_atoms_Å": "Te 0.000 0.000 0.000; O -0.927 1.032 -1.441; Si -1.342 2.606 -1.527; O -0.170 3.536 -2.209; O -2.648 2.688 -2.494; O -1.644 3.157 -0.008; O 1.590 1.162 -0.304; Si 2.223 2.447 0.467; O 3.810 2.184 0.759; O 2.010 3.724 -0.549; O 1.460 2.668 1.900; O 1.047 -1.057 1.320; O -1.533 -1.238 0.095; O -0.646 1.141 1.359; O 0.718 -1.098 -1.467; H 0.642 3.665 -1.660; H -3.072 3.588 -2.627; H -1.376 2.474 0.679; H 4.335 1.982 -0.059; H 2.050 4.667 -0.193; H 0.610 2.128 1.904; H 0.760 -2.004 1.292; H -1.833 -1.460 -0.836; H 1.713 -1.011 -1.500; O -0.240 -3.502 1.147; H -0.887 -2.899 0.721; H 0.081 -4.069 0.429; O 3.787 -0.815 1.265; H 2.809 -0.905 1.349; H 3.936 0.148 1.259; O -3.592 0.279 -3.486; H -3.286 1.162 -3.173; H -3.545 0.327 -4.453; O 1.951 6.158 0.412; H 1.490 5.956 1.267; H 2.820 6.505 0.663; O 3.462 -1.027 -1.527; H 3.642 -1.082 -0.561; H 3.854 -0.159 -1.763; O -3.571 5.172 -2.628; H -2.720 5.591 -2.899; H -3.616 5.311 -1.652; O 4.788 1.497 -1.695; H 5.733 1.462 -1.906; H 4.410 2.217 -2.262; O 3.431 3.495 -2.964; H 2.909 3.700 -2.158; H 3.941 4.299 -3.145; O 0.616 5.221 2.586; H 0.911 4.293 2.437; H 0.953 5.457 3.463; O -2.094 -1.797 -2.475; H -1.166 -1.642 -2.716; H -2.592 -1.034 -2.862; O -0.991 5.956 -3.320; H -0.611 5.135 -2.932; H -0.638 6.676 -2.776; O -3.504 5.195 0.160; H -3.090 5.972 0.563; H -2.827 4.481 0.227"}], "run_times": ["a search by a learned potential (OrbMol-v2, with a cheap continuum), with single points by B3LYP-D4 in C-PCM water in PySCF (21 atoms): 150 s on 16 vCPUs (Intel Xeon).", "relaxation of the likeliest forms by B3LYP-D4 in C-PCM water, in PySCF, 2 runs (15 to 18 atoms): 287 to 765 s each on 8 vCPUs (AMD EPYC, Intel Xeon).", "a search by a learned potential (OrbMol-v2, with a cheap continuum), with single points and forces by B3LYP-D4 in C-PCM water in PySCF, 3 runs (18 to 27 atoms): 272 to 717 s each on 16 vCPUs (AMD EPYC).", "a search by a learned potential (OrbMol-v2, with a cheap continuum), with single points by B3LYP-D4 in C-PCM water in PySCF, 2 runs (3 to 9 atoms): 18 to 60 s each on 8 vCPUs (AMD EPYC).", "relaxation of the likeliest forms by B3LYP-D4 in C-PCM water, in PySCF, 2 runs (3 to 9 atoms): 17 to 154 s each on 4 vCPUs (AMD EPYC).", "vibrations by B3LYP-D4 in C-PCM water, in PySCF, 2 runs (3 to 9 atoms): 5 to 172 s each on 4 vCPUs (AMD EPYC).", "def2-TZVPD single points in PySCF, in four functionals in SMD water, and in ωB97M-V also in C-PCM and a vacuum, 11 runs (3 to 18 atoms): 11 to 667 s each on 4 vCPUs (AMD EPYC, Intel Xeon).", "vibrations by B3LYP-D4 in C-PCM water, in PySCF, 2 runs (18 to 24 atoms): 375 to 1,283 s each on 16 vCPUs (AMD EPYC).", "a search of outer waters by a learned potential (OrbMol-v2, with a cheap continuum), 5 runs (45 to 60 atoms): 722 to 1,087 s each on 32 vCPUs (AMD EPYC).", "relaxation with outer waters by B3LYP-D4 in C-PCM water, in PySCF, 4 runs (45 to 54 atoms): 342 to 1,751 s each on 16 vCPUs (AMD EPYC).", "vibrations with outer waters by B3LYP-D4 in C-PCM water, in PySCF, 10 runs (45 to 60 atoms): 1,294 to 4,145 s each on 32 vCPUs (AMD EPYC, Intel Xeon).", "def2-TZVPD single points in PySCF, in three functionals in SMD water, 2 runs (54 to 60 atoms): 710 to 2,171 s each on 32 vCPUs (AMD EPYC, Intel Xeon).", "def2-TZVPD single points in PySCF, in three functionals in SMD water, 3 runs (45 atoms): 561 to 586 s each on 16 vCPUs (AMD EPYC, Intel Xeon).", "relaxation of the likeliest forms by B3LYP-D4 in C-PCM water, in PySCF (24 atoms): 860 s on 16 vCPUs (AMD EPYC).", "def2-TZVPD single points in PySCF, in four functionals in SMD water, and in ωB97M-V also in C-PCM and a vacuum, 4 runs (24 atoms): 719 to 1,012 s each on 8 vCPUs (AMD EPYC, Intel Xeon).", "relaxation with outer waters by B3LYP-D4 in C-PCM water, in PySCF (60 atoms): 2,477 s on 32 vCPUs (Intel Xeon)."]}